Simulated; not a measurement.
{"formula": "Na4FeO4", "space_group": "P-1", "property": "magnetic ground state among collinear orders", "method": {"name": "r²SCAN", "program": "dft", "known_error": "On insulators without a U in our tests, it told rightly whether a magnet has a net moment or is an antiferromagnet in 124 of 135, missed measured ordered moments by 0.4 μB on average, and gave an order to 9 of 22 that really have none."}, "notes": ["The moments are spins alone, and a site's is that within a sphere whose radius is about 0.4 of its atom's shortest bond.", "A label such as O1 counts that element's sites, in the structure's order."], "caution": "Some of these results are doubtful; see the notes after them.", "structure": {"cell": {"a": 5.715, "b": 5.725, "c": 8.113, "alpha": 72.37, "beta": 88.15, "gamma": 69.59}, "sites": [["Na", "2i", 0.2088, 0.0972, 0.3653], ["Na", "2i", 0.2277, 0.7529, 0.1638], ["Na", "2i", 0.2635, 0.2991, 0.9821], ["Na", "2i", 0.2771, 0.4528, 0.5672], ["Fe", "2i", 0.2793, 0.9093, 0.7479], ["O", "2i", 0.0306, 0.1885, 0.6157], ["O", "2i", 0.0971, 0.7459, 0.8898], ["O", "2i", 0.4736, 0.068, 0.7981], ["O", "2i", 0.4944, 0.3375, 0.3243]], "relaxed_in": "r²SCAN", "starting_structure": "a measured one from the Crystallography Open Database"}, "values": {"magnetic_order": "antiferromagnetic", "kind_of_order_is_decided_in_this_method": true, "net_moment_μB_per_formula_unit": 0.0, "site_moments_μB": {"Fe": [2.84, -2.84], "O1": [0.15, -0.15], "O2": [0.15, -0.15], "O3": [0.15, -0.15], "O4": [0.16, -0.16]}, "list_of_orders": [{"order": "the ground state's order (spins opposed in none of the Fe–Fe pairs at 4.72 Å, all at 4.84 Å, none at 5.09 Å and none at 5.24 Å)", "energy_meV_per_magnetic_atom": -7.4}, {"order": "spins opposed in none of the Fe–Fe pairs at 4.72 Å, all at 4.84 Å, all at 5.09 Å and all at 5.24 Å", "energy_meV_per_magnetic_atom": -7.3}, {"order": "spins opposed in none of the Fe–Fe pairs at 4.72 Å, all at 4.84 Å, all at 5.09 Å and none at 5.24 Å", "energy_meV_per_magnetic_atom": -7.3}, {"order": "spins opposed in all of the Fe–Fe pairs at 4.72 Å, none at 4.84 Å, all at 5.09 Å and all at 5.24 Å", "energy_meV_per_magnetic_atom": -7.0}, {"order": "parallel spins", "energy_meV_per_magnetic_atom": 0}]}, "measured": ["The measured magnetic order is antiferromagnetic, collinear, with a doubled cell, at 2 K, by neutron diffraction, on a powder (Jeannot et al., Journal of Solid State Chemistry, 2002).", "The measured ordered moment of its Fe atoms is 3.36 ± 0.12 μB, at 2 K, by neutron diffraction, on a powder (Jeannot et al., Journal of Solid State Chemistry, 2002).", "A real order can be non-collinear, or repeat over a longer distance than any of the few arrangements that are calculated.", "An ordered moment that is measured by neutrons includes the orbital part, and in an antiferromagnet is lowered by zero-point fluctuations of the spins, while a calculated one is the spin within a sphere."], "ground_state": {"method": "r²SCAN", "program": "dft", "energy_above_hull_meV_per_atom": 0}, "notes_on_the_results": {"notes": ["By their coarse meshes of k-points, the list's energies can be several meV off.", "Spins are parallel out to 4.72 Å, and opposed in all of the Fe–Fe pairs at 4.84 Å and in none at 5.09 Å. The spins form alternating (111) layers, 4.4 Å apart.", "This is the lowest state found from 17 collinear starts. The list's distances and energies, per Fe, are from rougher runs with fewer k-points, on the structure relaxed from parallel spins. With the full k-points, and relaxed only where that promised a gain, this state lies 7.3 meV per Fe below parallel spins. The list leaves out further states, from −7.0 up.", "Without a U, the gap in r²SCAN of a compound with moments on an open d shell can be several times too narrow."]}}